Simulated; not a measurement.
{"formula": "AgIn3P2Te2", "space_group": "P-4m2", "property": "point defect", "of": {"defect": "O on P's site"}, "method": {"name": "r²SCAN+rVV10 supercell at one k-point, searched from several starting structures in PBEsol, corrected for its size, and set against HSE06's band edges", "program": "VASP 6.6.1, with our DFT code for the band edges and the permittivity, and pydefect 0.10.1 for the correction", "known_error": "Twenty donors' levels were 0.15 eV from measured ones on average, but the seven deeper than 0.1 eV were 0.4 off and the worst 1.4; formation energies were 0.5 eV off for Schottky and Frenkel pairs, nearly all in halides, and a like calculation of neutral oxygen vacancies was 0.8 eV off."}, "notes": ["O₂ is taken as no richer than at 1000 K and 1 bar, and all else is at 0 K.", "Only the nearest neighbours are listed, so longer bonds may be left out.", "The remaining notes are on the crystal's structure and ground state.", "The ground state's two gaps alone don't show whether spin–orbit coupling has inverted the bands.", "r²SCAN+rVV10 puts Cu's and Ag's filled d levels too high, so such a compound's gap is typically 0.6 to 1.1 eV too narrow, and can close.", "With spin–orbit coupling a gap in r²SCAN+rVV10 is usually too narrow, unless the bands are inverted, so it needn't be nearer the real one than the gap without."], "caution": "Some of these results are doubtful; see the notes after them.", "values": {"host_band_gap_eV": 0.72, "stable_charges": [0, -1], "further_charges_may_be_stable": true, "transition_levels": [{"charges": "0/-1", "above_valence_band_eV": 0.34, "below_conduction_band_eV": 0.39}], "formation_energy_with_fermi_level_at_valence_band_top_eV": {"0": 2.56, "-1": 2.9}, "formation_energy_with_fermi_level_in_mid_gap_eV": 2.54, "growth_for_these_energies": {"favours_the_defect": "most", "chemical_potentials_from_elements_at_0_K_eV": {"O": -3.28, "P": -0.25}, "in_equilibrium_with": ["the phases into which the crystal would decompose, in its place", "elemental Ag", "solid InP from the Materials Project", "solid AgInTe₂ from the Materials Project", "solid InTe (structure by analogy)", "solid InPO₄ from the Materials Project"]}, "unpaired_electrons": {"0": 1, "-1": 0}}, "structure": {"cell": {"a": 4.301, "c": 12.629}, "sites": [["Ag", "1a", 0, 0, 0], ["In", "1d", 0, 0, 0.5], ["In", "2f", 0.5, 0.5, 0.2755], ["P", "2g", 0, 0.5, 0.3877], ["Te", "2g", 0, 0.5, 0.8642]], "relaxed_in": "r²SCAN+rVV10", "starting_structure": "a calculated one, made by putting other elements into a structure from the Materials Project or the Crystallography Open Database and relaxing it with the learned potential PET-OMat"}, "ground_state": {"method": "r²SCAN+rVV10", "program": "our DFT code", "energy_above_hull_meV_per_atom": 25, "magnetic_order": "none"}, "notes_on_the_results": {"notes": ["Charges from +1 to −1 were calculated, in a supercell of 48 atoms whose images lie 9.6 Å apart. There, at one mean-value k-point, away from Γ, VASP relaxed ten defect structures with PBEsol, and then, with r²SCAN+rVV10, the best at each charge that the defect held. A relaxation stops, often at its first step in the second functional, once it is predicted to gain under 4 meV more in the first or 8 meV in the second, and that gain is counted. One that runs out of steps may have up to 50 meV left. The size correction (after Kumagai and Oba) uses a static permittivity of 11.1 to 11.6 by axis, from our DFT code's perturbation theory with r²SCAN. That functional gives this crystal a direct gap of only 0.35 eV, so the permittivity is a rough one, from a coarse k-mesh that avoids the points of high symmetry.", "Aligned by the mean electrostatic potential, HSE06's valence-band top lies 0.27 eV below r²SCAN+rVV10's, and its conduction-band bottom 0.14 eV above r²SCAN+rVV10's, whose gap is 0.32 eV with the supercell's settings. These values leave out spin–orbit coupling, which narrows the ground state's gap by 0.12 eV. Unless it is said below, a deep level stays put while those edges move, so its depth changes by that edge's shift.", "At a charge of 0 the hole has a wide orbital made of the band's own states, so that hole's energy is counted from the valence-band top, and moves with it from r²SCAN to HSE06.", "At a charge of 0, with one unpaired electron and 41% of the atoms' spin on four In and one Te, it has 4 In at 2.28 to 2.31 Å, where P had 4 In at 2.58 Å. At a charge of −1, it has 4 In at 2.26 to 2.29 Å, where P had 4 In at 2.58 Å.", "These energies put the crystal 25 meV per atom above its competing phases of other formulas, which is within the functional's error, so it is taken as level with them, which narrows the chemical potentials' range or fixes them.", "The following capture's numbers are only for information, and aren't settled, since a carrier has a wide orbital, which so small a cell confines. At a charge of 0 the defect can capture an electron from the conduction-band bottom, which frees 0.39 eV. The atoms then move, by 2.9 amu^½ Å in mass-weighted distance, and give 0.10 eV to phonons, so the emission peaks at 0.29 eV. Of that relaxation, 0.04 eV is the correction for the cell's size, mostly for the ions' polarisation beyond it. The motion and its forces are only those within the cell. They relax too little within the cell for the phonons' energy to be told from noise, but by a classical estimate the band is 0.17 eV wide at half its height at 300 K. As it came, that energy is 25 meV, for a Huang–Rhys factor of 3.8, which is only for information. The two states' parabolas cross 0.22 eV up, which is the classical barrier to capture without light. Any error in HSE06's gap passes into these energies.", "These further numbers aren't settled. A state at a charge of +1 isn't counted, since a carrier is too loosely held for this method to be trusted on its energy. If it is counted, then by r²SCAN+rVV10's own states, at +1, 0 and −1, (+1/0) lies 0.03 eV above the valence-band top. A carrier in a wide orbital is counted from its band edge there, and moves with it from r²SCAN to HSE06. The energy of so spread a hole depends on the cell. At its one k-point, the perfect crystal's highest filled level lies 0.08 eV below the valence-band top.", "By a count of its electrons it could be a donor, but no run at a positive charge gave a state that is counted. r²SCAN's valence band lies above HSE06's, and may cover a donor level. So any level near that band may be wrong, and a positive charge may be stable."]}, "run_times": {"this_property": ["Our DFT code, r²SCAN single point, 2 runs (8 atoms): 6 s (36 k-points) and 9 s (144 k-points) on 4 vCPUs (AMD EPYC 9R45).", "Our DFT code, r²SCAN single point with band energies, 4 runs (8 atoms): from 10 s (100 k-points, bands at 3 k-points) to 29 s (100 k-points, bands at 78 k-points) on 4 vCPUs (Intel Xeon), summing to 65 s.", "Our DFT code, HSE06 single point with band energies (8 atoms, 147 k-points, bands at 4 k-points): 2.3 min on 16 vCPUs (AMD EPYC).", "Our DFT code, HSE06 single point (8 atoms, 147 k-points): 84 s on 16 vCPUs (Intel Xeon).", "Our DFT code, r²SCAN DFPT permittivity and Born charges with their ground state (8 atoms, 36 k-points): 3.2 min on 4 vCPUs (Intel Xeon 6975P-C).", "Our DFT code, r²SCAN DFPT Γ-point phonons with their ground state (8 atoms, 36 k-points): 26 min on 4 vCPUs (Intel Xeon Platinum 8375C).", "pydefect, finite-size charge corrections, 12 runs: 2 to 3 s each on 4 vCPUs, summing to 26 s.", "Its runs, timed or not, include those on the perfect crystal, and any on an element, but not those behind its hull of competing phases."]}}